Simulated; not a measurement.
{"formula": "Mg3Se2S", "space_group": "Cc", "property": "point defect", "of": {"defect": "F on S's site"}, "method": {"name": "DD-RSH-CAM supercell at one k-point, with the atoms held where r²SCAN+rVV10 left them after a search in PBEsol, and corrected for its size", "program": "VASP 6.6.1, with our DFT code for the band gap and the permittivities, and pydefect 0.10.1 for the correction", "known_error": "Seventeen donors' levels were 0.19 eV from measured ones on average, but the six deeper than 0.1 eV were 0.4 off and the worst 1.7."}, "notes": ["Charges from +1 to −1 were calculated, in a supercell of 48 atoms whose images lie 10.9 Å apart. There, at one mean-value k-point, away from Γ, VASP relaxed twelve defect structures with PBEsol, and then, with r²SCAN+rVV10, the best at each charge that the defect held. A relaxation stops, often at its first step in the second functional, once it is predicted to gain under 4 meV more in the first or 8 meV in the second, and that gain is counted. One that runs out of steps may have up to 50 meV left. The size correction (after Kumagai and Oba) uses a static permittivity of 6.5.", "Only the nearest neighbours are listed, so longer bonds may be left out.", "The remaining notes are on the crystal's structure and ground state.", "The gap in r²SCAN+rVV10 is typically 20 to 30% too narrow, by our tests."], "values": {"host_band_gap_eV": 4.81, "stable_charges": [1, 0, -1], "transition_levels": [{"charges": "+1/0", "above_valence_band_eV": 3.79, "below_conduction_band_eV": 1.01}, {"charges": "0/-1", "above_valence_band_eV": 4.13, "below_conduction_band_eV": 0.67}]}, "structure": {"cell": {"a": 7.143, "b": 12.379, "c": 7.138, "beta": 109.4}, "sites": [["Mg", "4a", 0, 0.0774, 0], ["Mg", "4a", 0.0032, 0.2436, 0.5133], ["Mg", "4a", 0.0176, 0.4162, 0.0138], ["Se", "4a", 0.3811, 0.0839, 0.1337], ["Se", "4a", 0.3824, 0.2525, 0.6336], ["S", "4a", 0.3818, 0.4186, 0.1342]], "relaxed_in": "r²SCAN+rVV10", "starting_structure": "a calculated one from the Alexandria database"}, "ground_state": {"method": "r²SCAN+rVV10", "program": "our DFT code", "energy_above_hull_meV_per_atom": 39, "magnetic_order": "none"}, "notes_on_the_results": {"notes": ["VASP then ran DD-RSH-CAM on three of the defect's structures and on the perfect cell, with the atoms held. Those are the states that were stable in r²SCAN or might become so, and the hybrid hasn't tested any other charge. The valence-band top is the perfect cell's highest level, moved by r²SCAN's step from its k-point to the true top, and the gap of 4.8 eV is DD-RSH-CAM's by our DFT code. DD-RSH-CAM's share of exact exchange falls from 100% at short range to 24% at long range, which is the inverse of the crystal's electronic permittivity, and is half way between at 0.4 Å.", "As the Fermi level rises through the gap, the defect's charge goes from +1 to 0, then −1. (+1/0) lies 3.79 eV above the valence-band top and 1.01 eV below the conduction-band bottom. (0/−1) lies 4.13 eV above the valence-band top and 0.67 eV below the conduction-band bottom.", "Counting from the valence-band top, the study from r²SCAN+rVV10's energies, in HSE06's gap of 3.8 eV, has (+1/0) at 3.06 eV; (0/−1) at 3.51 eV. That puts (+1/0) 0.79 eV and (0/−1) 0.34 eV below HSE06's conduction-band bottom.", "At a charge of +1, it has 3 Mg at 2.12 to 2.15 Å, where S had 4 Mg at 2.46 Å (of which 1 Mg is now 3.92 Å away), and lies 0.6 Å off the site, and one Mg atom has moved 0.8 Å away from the defect's site. At a charge of 0, with one unpaired electron, it has 3 Mg at 2.07 to 2.10 Å, where S had 4 Mg at 2.46 Å (of which 1 Mg is now 3.39 Å away), and lies 0.8 Å off the site. At a charge of −1, it has 3 Mg at 1.96 to 2.13 Å, where S had 4 Mg at 2.46 Å (of which 1 Mg is now 3.40 Å away), and lies 1.2 Å off the site."]}, "run_times": {"this_property": ["Our DFT code, r²SCAN DFPT permittivity and Born charges with their ground state (12 atoms, 36 k-points, further k-points of its own for the field's response): 87 s on 4 vCPUs (Intel Xeon Platinum 8259CL).", "Our DFT code, RPA@r²SCAN dielectric matrix at one q-point with its ground state (12 atoms, 3 k-points, 1,242 empty bands, 150 eV screening cutoff): 40 s on 16 vCPUs (AMD EPYC).", "Our DFT code, DD-RSH-CAM single point (12 atoms, 3×3×3 k-mesh): 36 s on 16 vCPUs (AMD EPYC).", "Our DFT code, DD-RSH-CAM's screened stand-in single point with band energies (12 atoms, 3×3×3 k-mesh, bands at 3 k-points): 75 s on 16 vCPUs (AMD EPYC).", "Our DFT code, r²SCAN single point (12 atoms, 36 k-points): 11 s on 4 vCPUs (Intel Xeon Platinum 8488C).", "Our DFT code, r²SCAN single point (12 atoms, 135 k-points): 3 s on one H100 GPU.", "Our DFT code, r²SCAN single point with band energies, 3 runs (12 atoms): from 11 s (36 k-points, bands at 13 k-points) to 34 s (36 k-points, bands at 78 k-points) on 4 vCPUs, summing to 62 s.", "Our DFT code, HSE06 single point with band energies (12 atoms, 3×3×3 k-mesh, bands at 3 k-points): 65 s on 16 vCPUs (AMD EPYC).", "Our DFT code, r²SCAN DFPT Γ-point phonons, permittivity and Born charges with their ground state (12 atoms, 36 k-points, further k-points of its own for the field's response): 52 s on 16 vCPUs (AMD EPYC).", "pydefect, finite-size charge corrections, 12 runs: 2 to 3 s each on 4 vCPUs, summing to 26 s.", "Its runs, timed or not, include those on the perfect crystal, and the semilocal search for the defect's structures."]}}